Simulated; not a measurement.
{"formula": "YAcF6", "space_group": "P4_2/m", "property": "relaxed structure and formation energy", "method": {"name": "r²SCAN", "program": "dft", "known_error": "On oxides and halides in our tests, it missed measured formation enthalpies by 0.07 eV per atom and volumes by 1% on average."}, "notes": ["The values with spin–orbit coupling rest on a further run, with no atom moved. All the others leave it out.", "The hull is built from a list of measured and predicted phases of these elements, in the same method. Most of those were relaxed by a learned potential and then loosely by DFT, which in a few left the potential's cell as it was.", "In our tests the cohesive energies of 22 transition metals missed by 0.4 eV per atom on average, and a compound carries its elements' errors in proportion.", "A label such as F1 counts that element's sites, in the structure's order.", "The formation energy is relative to hcp Y (ferromagnetic in r²SCAN, unlike the real metal; the moments lower that metal by about 40 meV per Y atom), fcc Ac and F₂ molecules.", "Our list of phases has no other structure of this formula, so none was compared.", "Actinium has no stable isotope, so this crystal is radioactive.", "The gap of a halide in r²SCAN is typically 25 to 35% too narrow, by our tests.", "With spin–orbit coupling a gap in r²SCAN is usually too narrow, so it needn't be nearer the real one than the gap without."], "structure": {"cell": {"a": 5.489, "c": 8.059}, "sites": [["Y", "2e", 0, 0, 0.25], ["Ac", "2b", 0.5, 0.5, 0], ["F", "4j", 0.1355, 0.191, 0], ["F", "8k", 0.2208, 0.3229, 0.3046]], "relaxed_in": "r²SCAN", "before_relaxation": {"source": "a calculated one from the Alexandria database", "space_group": "P4_2/m", "cell": {"a": 5.57, "c": 8.168}, "sites": [["Y", "2e", 0, 0, 0.25], ["Ac", "2b", 0.5, 0.5, 0], ["F", "4j", 0.1468, 0.187, 0], ["F", "8k", 0.2351, 0.3079, 0.3082]]}}, "values": {"formation_energy_eV_per_atom": -4.434, "energy_above_hull_meV_per_atom": 98, "cohesive_energy_eV_per_atom": 6.05, "band_gap_eV": 7.88, "gap_is_direct": false, "least_direct_gap_eV": 7.9, "density_g_per_cm3": 5.88, "volume_Å3_per_atom": 15.18, "magnetic_order": "none", "formation_energy_with_spin_orbit_eV_per_atom": -4.432, "band_gap_with_spin_orbit_eV": 7.77, "least_direct_gap_with_spin_orbit_eV": 7.77, "dimensions_of_bonding": 3, "is_polar": false, "nearest_neighbours_Å": {"Y–F": 2.19, "Ac–F": 2.4}, "neighbours": {"Y": "8 F (4 at 2.19 and 4 at 2.39 Å)", "Ac": "6 F (4 at 2.40 and 2 at 2.62 Å) [AcF₆ octahedron, angles 82 to 98°; 4 more F at 3.05 Å]", "F1": "2 Y at 2.39 Å and 1 Ac at 2.62 Å", "F2": "1 Y at 2.19 Å and 1 Ac at 2.40 Å"}, "lowest_mixture_of_other_formulas": [{"formula": "AcF3", "space_group": "P6_3cm", "share_of_atoms": 0.5, "formation_energy_eV_per_atom": -4.577, "structure_is_by_analogy": true}, {"formula": "YF3", "space_group": "Pnma", "share_of_atoms": 0.5, "formation_energy_eV_per_atom": -4.486, "structure_is_from": "the Materials Project"}], "energy_above_that_mixture_meV_per_atom": 98}, "notes_on_the_results": {"notes": ["DFT reaches this structure both by itself and after a learned potential has taken the relaxation's first steps. No distortion of lower symmetry was looked for, except any that an order of spins or orbitals brings, so the crystal may be unstable against one.", "Through its 8 F, Y shares edges with 2 Y, and corners with 8 Ac. Through its 6 F, Ac shares corners with 8 Y.", "No moments survive from a start with parallel spins.", "The band gap is indirect, from Z to Γ. The least direct gap lies at Γ."]}, "run_times": {"relaxation_and_ground_state": ["The learned potential PET-MAD, first guess at the structure, which DFT may not use (16 atoms): 15 s on 4 vCPUs (AMD EPYC).", "r²SCAN single point, 4 runs (16 atoms): from 6 s (36 k-points) to 16 s (36 k-points, spin-polarised) on 4 vCPUs (AMD EPYC), summing to 45 s.", "r²SCAN relaxation, 2 runs (16 atoms, 36 k-points, 6 steps): 21 to 27 s each on 4 vCPUs (AMD EPYC).", "r²SCAN single point with band energies (16 atoms, 36 k-points, bands at 55 k-points): 4 s on 16 vCPUs (AMD EPYC).", "r²SCAN single point with band energies (16 atoms, 36 k-points, bands at 12 k-points): 7 s on 4 vCPUs (AMD EPYC).", "r²SCAN+SOC single point with band energies, 2 runs (16 atoms, 36 k-points): 19 s (bands at 11 k-points) and 2.0 min (with a search for the band edges over many further k-points) on 16 vCPUs (AMD EPYC).", "Together these used 46 vCPU-minutes."]}}